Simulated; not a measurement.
{"formula": "Ca2Ta2VO8", "space_group": "C2/c", "property": "effective masses", "method": {"name": "r²SCAN+U without spin–orbit coupling or phonons, as the bare bands' conductivity masses, averaged over each edge's carriers at 300 K", "program": "The DFT code and BoltzTraP2 26.3.1"}, "notes": ["A carrier's mass is the harmonic mean over directions.", "The distance to the next band is the least at one k-point, among the states within 0.1 eV of the edge.", "Spin–orbit coupling on its heavy atoms can change the masses markedly.", "The moments are held in their order, which a real crystal may have lost at 300 K. Another order, even of nearly the same energy, can halve or double a heavy mass.", "Values are capped at 50 mₑ. A heavier mass is only rough, and the interpolation's noise can make it far too light.", "These masses can depend strongly on the U, and with the same U two codes differed by a quarter in one of our tests. Real carriers in such a crystal may hop as small polarons, which are left out.", "Coordinates of k are in the reciprocal axes of the conventional cell.", "The remaining notes are on the crystal's structure and ground state.", "In our tests on oxides, the gap in r²SCAN with a U missed measured ones by 0.5 eV on average, and was about as often too wide as too narrow.", "r²SCAN+U can choose the wrong magnetic order, or give one to a crystal that really has none."], "caution": "Some of these results are doubtful; see the notes after them.", "values": {"electron_mass_mₑ": 5.3, "electron_masses_by_direction_mₑ": {"at 14° from c": 2.6, "at 14° from the normal to the bc plane": 7.6, "along b": 20}, "electron_density_of_states_mass_mₑ": 11, "effective_density_of_conduction_states_at_300_K_per_cm3": 8.7e+20, "conduction_bottom_at": "near k = (0.33, 0.07, −0.34)", "distance_to_the_next_conduction_band_of_its_spin_eV": 0.0, "hole_mass_mₑ": 20, "hole_masses_by_direction_mₑ": {"along b": 8.8, "along c": 26, "along a": "over 50"}, "hole_density_of_states_mass_mₑ": 14, "effective_density_of_valence_states_at_300_K_per_cm3": 1.3e+21, "valence_top_at": "zone-boundary point k = (0.5, 0.5, −0.5)", "distance_to_the_next_valence_band_of_its_spin_eV": 0.0}, "structure": {"cell": {"a": 18.749, "b": 6.277, "c": 5.441, "beta": 90.88}, "sites": [["Ca", "8f", 0.2079, 0.1807, 0.2454], ["Ta", "8f", 0.1114, 0.3504, 0.7615], ["V", "4e", 0, 0.1267, 0.25], ["O", "8f", 0.0575, 0.1473, 0.5918], ["O", "8f", 0.0694, 0.3732, 0.0968], ["O", "8f", 0.1816, 0.4419, 0.5047], ["O", "8f", 0.1845, 0.1514, 0.8457]], "relaxed_in": "r²SCAN+U (U = 1 eV on V)", "starting_structure": "a calculated one from the Materials Project"}, "ground_state": {"method": "r²SCAN+U", "program": "dft", "energy_above_hull_meV_per_atom": 95, "magnetic_order": "antiferromagnetic"}, "notes_on_the_results": {"notes": ["Holes, whose edge lies at the zone-boundary point k = (0.5, 0.5, −0.5): 8.76 mₑ along b, 25.5 along c and 2900 along a, with a harmonic mean of 19.5. Their density-of-states mass, with all bands and valleys, is 13.9 mₑ. At the edge's own wavevector, the next band of its spin lies 0.11 eV lower. Among the states within 0.1 eV of the edge, that vertical distance falls to zero.", "The remaining notes are on the crystal's structure and ground state.", "The lowest calculated mixture of competing phases rests on the fitted energy of V, with which that metal's compounds are usually off by 0.1 eV for each of its atoms, and seldom by over 0.3. Alloys and other metal-rich compounds of V are left out in r²SCAN+U, and one of them might lower the mixture."], "on_the_method": {"known_error": "We have no test on magnets or on bands as narrow as its electrons' and holes', whose masses depend strongly on the functional and the U, and whose real carriers often hop as small polarons."}}, "run_times": {"this_property": ["r²SCAN+U single point with band energies, 7 runs (26 atoms, 120 k-points, spin-polarised): from 33 s (bands at 2 k-points) to 3.3 min (bands at 320 k-points) on 16 vCPUs (AMD EPYC), summing to 14 min.", "BoltzTraP2, band interpolation and Boltzmann transport (26 atoms, 14 bands, 592 irreducible k-points): 31 s on 4 vCPUs (AMD EPYC).", "Together these used 3.7 vCPU-hours."]}}